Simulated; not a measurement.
{"formula": "Cu2NiIrO6", "space_group": "P1", "property": "Mössbauer parameters", "of": {"nucleus": "193Ir"}, "method": {"name": "r²SCAN", "program": "dft", "known_error": "These runs use the DFT code's usual PAW data, as the ground state did."}, "notes": ["The hyperfine field rests on the calculated magnetic order, leaves out its orbital and dipolar parts, which can be as large, and isn't given as a value. It has hardly been tested at this nucleus, and may be several times off.", "Spin–orbit coupling is left out, which can move the gradients at and beside Ir. In our tests it moved some heavy elements' by next to nothing, and Bi's in Bi₂Se₃ by over half.", "The gradients are those of the magnetic state, whose order, uneven filling of the orbitals or slight distortion can give a site a gradient or an asymmetry that the structure's symmetry forbids.", "The gradient at Ir depends on how its open d shell is filled, which spin–orbit coupling, left out here, can change. In our tests on four salts of Fe with nearly degenerate d orbitals, the splittings were mostly 1.6 to 3 times too large.", "The remaining notes are on the crystal's structure and ground state.", "The magnetic orders were compared without spin–orbit coupling, which is strong on Ir, and can change which is lowest.", "r²SCAN+U can choose the wrong magnetic order, or give one to a crystal that really has none.", "Where Cu is beyond divalent, the gap and the moments can be false: r²SCAN with a U gave both to LaCuO₃, whose films are paramagnetic metals (Wang et al., arXiv:2504.07369, 2025).", "With a U, an order of the d orbitals can distort a crystal far more than it really does."], "caution": "The crystal's structure or ground state is in some doubt; see the notes after the results.", "values": {"sites": {"Ir": {"isomer_shift_mm_per_s": 0.2, "quadrupole_splitting_mm_per_s": 1.58, "Vzz_1e21_V_per_m2": 10.0, "asymmetry": 0.38, "Vzz_axis": "at 68° to its shortest bond (to O)", "contact_hyperfine_field_T": null}}}, "structure": {"cell": {"a": 5.013, "b": 5.122, "c": 5.355, "alpha": 63.68, "beta": 62.19, "gamma": 61.14}, "sites": [["Cu", "1a", 0, 0, 0], ["Cu", "1a", 0.4943, 0.5117, 0.4845], ["Ni", "1a", 0.6987, 0.7095, 0.8732], ["Ir", "1a", 0.1964, 0.2046, 0.3939], ["O", "1a", 0.0864, 0.8332, 0.6733], ["O", "1a", 0.3138, 0.572, 0.1966], ["O", "1a", 0.3931, 0.1034, 0.6814], ["O", "1a", 0.5822, 0.95, 0.1698], ["O", "1a", 0.7948, 0.4421, 0.6441], ["O", "1a", 0.9411, 0.3017, 0.1676]], "relaxed_in": "r²SCAN+U (U = 3 eV on Cu and 2.4 eV on Ni)", "starting_structure": "a calculated one from the Alexandria database"}, "ground_state": {"method": "r²SCAN+U", "program": "dft", "energy_above_hull_meV_per_atom": 104, "magnetic_order": "antiferromagnetic"}, "notes_on_the_results": {"notes": ["The parameters are for atoms at rest. Velocities are for the γ ray of 73 keV. They are calculated without the U, on the structure and in the magnetic order that r²SCAN+U gave. The splitting has the sign of eQVzz, for the ground level's tabulated quadrupole moment Q of +751 mb (Stone, IAEA, INDC(NDS)-0833, 2021).", "At Ir the calculation gives a contact hyperfine field of size 65.5 T.", "By Löwdin's projections in the DFT code, Ir's d orbitals hold 6.72 electrons, and dxy + dx²−y² − (dxz + dyz)/2 − dz² is +0.09, with z along the axis of Vzz. These counts move charge from anions to cations, so they compare only between sites with like neighbours, and to about 0.03 electron. A positive imbalance makes Vzz more positive, but uneven p orbitals, which aren't counted, often outweigh it.", "The isomer shift is against Ir metal, from the density at the nucleus by a straight line that is fitted to the measured shifts of 7 sites. So few sites make the known error itself unsure, and five of them are complex ions, which we calculated in salts of our own choice.", "The remaining notes are on the crystal's structure and ground state.", "The crystal's relaxation began in space group R3 with 10 atoms in the primitive cell, and didn't keep that symmetry.", "The electrons with a U may settle in several states, and this is the lowest that a search found in this cell.", "The crystal has moments on Ir, which has no U, and in our tests on such compounds so narrow a gap in r²SCAN+U was typically a seventh of HSE06's.", "We don't give the band gap with spin–orbit coupling, which is in doubt."]}, "run_times": {"this_property": ["r²SCAN single point with electric field gradients (20 atoms, 924 k-points, spin-polarised): 14 min on 16 vCPUs (Intel Xeon).", "r²SCAN single point with electric field gradients on a coarser k-mesh as a check (20 atoms, 420 k-points, spin-polarised): 3.3 min on 16 vCPUs (Intel Xeon).", "r²SCAN single point, 3 runs (20 atoms, spin-polarised): from 43 s (48 k-points) to 5.5 min (420 k-points) on 16 vCPUs, summing to 9.6 min.", "Together these used 7.2 vCPU-hours."]}}